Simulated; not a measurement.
{"material": "amorphous Nb₀.₆Si₀.₄O₂.₃ on Ge", "family": "amorphous insulators on silicon, germanium and other cubic channels", "design": {"channel": "Ge", "host": "Nb", "guest": "Si", "share": 0.4, "nitrogen": 0}, "what": "one periodic stack of amorphous Nb₀.₆Si₀.₄O₂.₃ and Ge(001), with two interfaces", "formula": "Nb24Ge88O108Si16", "method": "A stack is periodic, with two abrupt interfaces on Ge(001), and has no native oxide, interlayer, hydrogen or fixed charge. The insulator has just enough extra anions to take the electrons of the faces' cut bonds. The insulator was melted and quenched between the faces by the learned potential PET-MAD, with every mass set to 25 u, under restraints that keep the channel whole, its back bonds free of anions, the anions apart and the film unpolarised. Then r²SCAN relaxed it for up to about eight steps at one k-point, with the channel's inner planes held, and lined up the two sides by the potentials at their atoms. The insulator's edges are medians over 6 cells of the glass alone, which PET-MAD quenched and r²SCAN relaxed. They are from PBE0 with 1/ε∞ of exact exchange, in one snapshot of PET-MAD's zero-point and 300 K vibrations. The channel's edges are HSE06's at r²SCAN's lattice, with the valence edge raised as spin–orbit coupling raises r²SCAN's. The code is our DFT code, but for the channel's lattice and spin–orbit shift and the glass's ε∞, which are VASP's.", "check_against_measurements": {"summary": "This method failed its check, against internal photoemission from one group on 12 channels and photoemission from seven groups on silicon. Between channels, a change in the insulator's conduction edge over the channel's valence edge was 0.68 eV off (root mean square), where 0.5 was allowed and predicting no change gives 0.70. A change of insulator was 0.69 eV off for electrons, against 0.64, and 0.87 for holes, against 0.92. Without silica, both were about twice as far off as predicting no change. Against internal photoemission, the conduction edges of insulators other than silica lay 0.5 eV too low on silicon, on average, and 0.5 eV too high on germanium. Barriers for holes were 0.7 eV too high on average, and Al₂O₃'s and HfO₂'s on silicon 0.9 to 2.3 eV too high. Nine of the alloy channels weren't compared, SiGe among them. The channel's gap, which the barrier for electrons subtracts, is unchecked, as are the density, the permittivity and the bonds.", "properties": {}}, "caveats": ["The potential feels no long-range field, and it sets where the ions near the interface end up, and so the interface's dipole. Melting eight pairs again in r²SCAN moved their mean barriers by up to 0.7 eV, and the standard errors leave that out.", "A stack has a gap if r²SCAN gives it over 0.3 eV at its one k-point. The others are averaged in, and the mean is unsound if they are the majority.", "By our own rule, a cell is partly crystallised if its cations' strongest Bragg peak is over half a perfect crystal's. Glassy ones have 0.15 to 0.4 of it, and some lie between.", "The hybrid's gaps of these glasses can miss those of real films by about 2 eV either way. Silica's is 9.9 eV against a measured 8.9 (Afanas'ev and Stesmans, 2000)."], "this_stack": {"electron_barrier_ev": 1.287, "hole_barrier_ev": 4.233, "r2scan_gap_at_one_k_point_ev": 0.838}, "mean_of_all_stacks": {"electron_barrier_ev": 1.628, "hole_barrier_ev": 3.892, "percent_with_a_gap": 80.0}, "partly_crystallised": false, "strongest_bragg_peak_of_the_cations": 0.184, "mean_atom_of_the_channel_faces": {"bonds_to_insulator_anions": 2.188, "bonds_to_insulator_cations": 0.0, "bonds_along_the_face": 0.0, "share_with_under_four_bonds": 0.0}, "largest_force_left_ev_angstrom": 0.046, "quench_ps": 13.8, "structure_from_learned_potential": {"lattice_angstrom": [[11.361, 0.0, 0.0], [0.0, 11.361, 0.0], [0.0, 0.0, 34.621]], "sites_fractional": [["Ge", 0.9963, 0.956, 0.4125], ["Ge", 0.2913, 0.2979, 0.4123], ["Ge", 0.0372, 0.5419, 0.412], ["Ge", 0.2623, 0.7352, 0.4115], ["Ge", 0.4629, 0.9451, 0.4261], ["Ge", 0.7529, 0.2466, 0.4138], ["Ge", 0.5068, 0.4902, 0.3933], ["Ge", 0.7678, 0.758, 0.4056], ["Ge", 0.1346, 0.3872, 0.3717], ["Ge", 0.3848, 0.1176, 0.3767], ["Ge", 0.1402, 0.8636, 0.3681], ["Ge", 0.3772, 0.6292, 0.3624], ["Ge", 0.6402, 0.3558, 0.364], ["Ge", 0.8904, 0.1215, 0.3759], ["Ge", 0.6141, 0.8794, 0.3731], ["Ge", 0.8844, 0.6197, 0.3679], ["Ge", 0.0042, 0.2539, 0.332], ["Ge", 0.2523, 0.0077, 0.3305], ["Ge", 0.0024, 0.752, 0.3277], ["Ge", 0.2493, 0.5017, 0.3261], ["Ge", 0.4954, 0.2412, 0.3286], ["Ge", 0.7515, 0.0054, 0.3322], ["Ge", 0.5045, 0.7578, 0.3271], ["Ge", 0.7543, 0.4992, 0.3278], ["Ge", 0.125, 0.125, 0.2871], ["Ge", 0.375, 0.375, 0.2871], ["Ge", 0.125, 0.625, 0.2871], ["Ge", 0.375, 0.875, 0.2871], ["Ge", 0.625, 0.125, 0.2871], ["Ge", 0.875, 0.375, 0.2871], ["Ge", 0.625, 0.625, 0.2871], ["Ge", 0.875, 0.875, 0.2871], ["Ge", 0.0, 0.0, 0.2461], ["Ge", 0.25, 0.25, 0.2461], ["Ge", 0.0, 0.5, 0.2461], ["Ge", 0.25, 0.75, 0.2461], ["Ge", 0.5, 0.0, 0.2461], ["Ge", 0.75, 0.25, 0.2461], ["Ge", 0.5, 0.5, 0.2461], ["Ge", 0.75, 0.75, 0.2461], ["Ge", 0.125, 0.375, 0.2051], ["Ge", 0.375, 0.125, 0.2051], ["Ge", 0.125, 0.875, 0.2051], ["Ge", 0.375, 0.625, 0.2051], ["Ge", 0.625, 0.375, 0.2051], ["Ge", 0.875, 0.125, 0.2051], ["Ge", 0.625, 0.875, 0.2051], ["Ge", 0.875, 0.625, 0.2051], ["Ge", 0.0, 0.25, 0.1641], ["Ge", 0.25, 0.0, 0.1641], ["Ge", 0.0, 0.75, 0.1641], ["Ge", 0.25, 0.5, 0.1641], ["Ge", 0.5, 0.25, 0.1641], ["Ge", 0.75, 0.0, 0.1641], ["Ge", 0.5, 0.75, 0.1641], ["Ge", 0.75, 0.5, 0.1641], ["Ge", 0.125, 0.125, 0.1231], ["Ge", 0.375, 0.375, 0.1231], ["Ge", 0.125, 0.625, 0.1231], ["Ge", 0.375, 0.875, 0.1231], ["Ge", 0.625, 0.125, 0.1231], ["Ge", 0.875, 0.375, 0.1231], ["Ge", 0.625, 0.625, 0.1231], ["Ge", 0.875, 0.875, 0.1231], ["Ge", 0.0019, 0.9988, 0.0809], ["Ge", 0.2468, 0.2538, 0.0781], ["Ge", 0.9941, 0.5061, 0.0822], ["Ge", 0.2549, 0.7451, 0.0808], ["Ge", 0.4989, 0.0072, 0.0803], ["Ge", 0.7603, 0.2344, 0.0818], ["Ge", 0.4989, 0.5, 0.0824], ["Ge", 0.7485, 0.7526, 0.0792], ["Ge", 0.1013, 0.3742, 0.0398], ["Ge", 0.3839, 0.1357, 0.0357], ["Ge", 0.132, 0.8782, 0.0416], ["Ge", 0.3751, 0.6146, 0.0379], ["Ge", 0.6303, 0.3671, 0.0489], ["Ge", 0.8811, 0.1105, 0.0352], ["Ge", 0.6221, 0.8821, 0.0388], ["Ge", 0.8787, 0.6309, 0.0376], ["Ge", 0.9785, 0.2561, 0.9908], ["Ge", 0.2776, 0.98, 0.0005], ["Ge", 0.0262, 0.7462, 0.9976], ["Ge", 0.2113, 0.5177, 0.0013], ["Ge", 0.5149, 0.2795, 0.9961], ["Ge", 0.7514, 0.9807, 0.9899], ["Ge", 0.4843, 0.7652, 0.0004], ["Ge", 0.7621, 0.4716, 0.0069], ["O", 0.9564, 0.7844, 0.7138], ["Si", 0.1843, 0.1397, 0.9373], ["O", 0.3113, 0.2368, 0.5305], ["Si", 0.8445, 0.8525, 0.7339], ["O", 0.4609, 0.0612, 0.4609], ["O", 0.8597, 0.8824, 0.4091], ["O", 0.9914, 0.981, 0.654], ["O", 0.7128, 0.0827, 0.953], ["O", 0.8723, 0.5983, 0.5781], ["O", 0.7154, 0.7836, 0.7341], ["O", 0.6074, 0.5984, 0.8983], ["Nb", 0.3246, 0.3938, 0.9187], ["Si", 0.4328, 0.3061, 0.5304], ["O", 0.9566, 0.4278, 0.6109], ["O", 0.1964, 0.228, 0.6097], ["O", 0.0552, 0.305, 0.7302], ["O", 0.2472, 0.1873, 0.7485], ["O", 0.8663, 0.2728, 0.5689], ["O", 0.0037, 0.6023, 0.8667], ["O", 0.3282, 0.8674, 0.4314], ["Nb", 0.5384, 0.0898, 0.6314], ["Si", 0.1785, 0.249, 0.714], ["Si", 0.0073, 0.1075, 0.6736], ["Si", 0.2738, 0.1617, 0.7933], ["O", 0.6537, 0.5207, 0.9743], ["O", 0.5454, 0.8459, 0.4632], ["O", 0.8898, 0.8956, 0.7755], ["O", 0.8568, 0.8459, 0.8878], ["Si", 0.4322, 0.9588, 0.7843], ["Nb", 0.8804, 0.512, 0.8974], ["O", 0.5302, 0.3594, 0.7256], ["O", 0.8101, 0.3582, 0.4435], ["Nb", 0.7404, 0.9828, 0.5513], ["O", 0.1261, 0.6639, 0.4251], ["O", 0.8634, 0.9283, 0.5864], ["O", 0.3989, 0.4347, 0.5117], ["Si", 0.4969, 0.6756, 0.9157], ["Si", 0.3544, 0.8205, 0.8544], ["O", 0.2865, 0.7112, 0.8339], ["O", 0.9185, 0.1947, 0.9444], ["O", 0.8512, 0.4605, 0.8393], ["O", 0.9837, 0.5028, 0.4579], ["O", 0.6181, 0.2815, 0.9551], ["O", 0.1304, 0.64, 0.9843], ["O", 0.2569, 0.9157, 0.8686], ["O", 0.0558, 0.574, 0.6788], ["O", 0.3699, 0.8627, 0.9877], ["Si", 0.2258, 0.4123, 0.8277], ["O", 0.6411, 0.0475, 0.5103], ["Nb", 0.4404, 0.5425, 0.4731], ["O", 0.8482, 0.6485, 0.9286], ["O", 0.7449, 0.9819, 0.827], ["Si", 0.3071, 0.635, 0.7952], ["O", 0.1863, 0.9666, 0.616], ["O", 0.4783, 0.3642, 0.8958], ["O", 0.1111, 0.0976, 0.8989], ["O", 0.3995, 0.0955, 0.7938], ["Nb", 0.021, 0.9051, 0.6052], ["O", 0.5572, 0.9568, 0.7619], ["O", 0.9809, 0.4235, 0.9197], ["Nb", 0.024, 0.9948, 0.5154], ["Si", 0.5661, 0.3615, 0.6094], ["O", 0.3294, 0.6424, 0.4576], ["O", 0.8663, 0.0397, 0.5184], ["O", 0.0196, 0.9434, 0.4634], ["O", 0.7564, 0.7171, 0.4564], ["O", 0.4908, 0.8068, 0.7016], ["O", 0.0304, 0.0965, 0.57], ["O", 0.4046, 0.4107, 0.426], ["O", 0.7693, 0.1914, 0.8759], ["O", 0.3361, 0.8989, 0.7549], ["O", 0.9153, 0.2022, 0.7873], ["Nb", 0.015, 0.2468, 0.5908], ["O", 0.1194, 0.1987, 0.9739], ["Nb", 0.6243, 0.9161, 0.7138], ["O", 0.998, 0.2839, 0.4829], ["O", 0.0942, 0.4434, 0.8138], ["O", 0.9969, 0.8104, 0.9516], ["O", 0.4118, 0.0649, 0.5954], ["O", 0.8103, 0.2975, 0.7286], ["Nb", 0.1166, 0.9985, 0.8549], ["O", 0.5899, 0.9634, 0.6595], ["O", 0.3871, 0.5719, 0.7031], ["O", 0.2131, 0.7556, 0.6983], ["Nb", 0.3549, 0.754, 0.7262], ["O", 0.7784, 0.8522, 0.962], ["O", 0.2836, 0.2323, 0.922], ["O", 0.0485, 0.853, 0.8387], ["O", 0.0984, 0.3356, 0.5498], ["O", 0.9496, 0.0481, 0.8435], ["O", 0.5654, 0.5624, 0.4355], ["O", 0.6962, 0.8263, 0.5359], ["O", 0.269, 0.2798, 0.8181], ["Nb", 0.1587, 0.2583, 0.5056], ["O", 0.7391, 0.4024, 0.9095], ["O", 0.2068, 0.6633, 0.7623], ["O", 0.4839, 0.3248, 0.5733], ["Nb", 0.0722, 0.6685, 0.7221], ["Si", 0.9342, 0.2328, 0.7425], ["Nb", 0.8089, 0.1287, 0.8271], ["Si", 0.9094, 0.3924, 0.4756], ["O", 0.2669, 0.3469, 0.6952], ["O", 0.6513, 0.0541, 0.5887], ["O", 0.6765, 0.4345, 0.5918], ["O", 0.2446, 0.02, 0.9528], ["O", 0.624, 0.1182, 0.7143], ["O", 0.4222, 0.6785, 0.7715], ["O", 0.5428, 0.6276, 0.5079], ["O", 0.9876, 0.5897, 0.761], ["O", 0.1497, 0.0969, 0.5016], ["Nb", 0.6384, 0.7526, 0.4915], ["O", 0.2409, 0.4335, 0.8735], ["O", 0.6576, 0.1629, 0.443], ["O", 0.2208, 0.4501, 0.9559], ["O", 0.7891, 0.9577, 0.7069], ["O", 0.9485, 0.1161, 0.7156], ["O", 0.4358, 0.7711, 0.8883], ["Nb", 0.5794, 0.4544, 0.9287], ["O", 0.6795, 0.2027, 0.7916], ["O", 0.3163, 0.4969, 0.8045], ["O", 0.4397, 0.8872, 0.8241], ["O", 0.8387, 0.3522, 0.9822], ["O", 0.8592, 0.7046, 0.8185], ["O", 0.5415, 0.7422, 0.9542], ["Nb", 0.963, 0.5547, 0.8177], ["Nb", 0.655, 0.2469, 0.7411], ["Si", 0.8679, 0.7914, 0.9309], ["O", 0.4841, 0.4309, 0.6414], ["O", 0.8191, 0.6088, 0.6559], ["Nb", 0.4164, 0.4241, 0.6916], ["O", 0.0185, 0.7513, 0.6197], ["Nb", 0.8814, 0.8591, 0.8314], ["O", 0.2274, 0.3097, 0.4587], ["Nb", 0.8299, 0.4436, 0.5694], ["Si", 0.574, 0.1297, 0.4796], ["O", 0.9676, 0.2062, 0.6428], ["O", 0.4, 0.1327, 0.6632], ["Nb", 0.2744, 0.1006, 0.6265], ["O", 0.4409, 0.3916, 0.9701], ["Nb", 0.9485, 0.5927, 0.6322], ["O", 0.4162, 0.5614, 0.9269], ["O", 0.1507, 0.1425, 0.6816], ["O", 0.5292, 0.2488, 0.5013], ["Nb", 0.7675, 0.2282, 0.9306], ["O", 0.8415, 0.4408, 0.5143], ["O", 0.1751, 0.073, 0.8109], ["O", 0.6075, 0.2445, 0.6327], ["O", 0.067, 0.8763, 0.5483]]}, "structure_after_r2scan": {"lattice_angstrom": [[11.361, 0.0, 0.0], [0.0, 11.361, 0.0], [0.0, 0.0, 34.621]], "sites_fractional": [["Ge", 0.9919, 0.9519, 0.4113], ["Ge", 0.2895, 0.2932, 0.4108], ["Ge", 0.0339, 0.5403, 0.4113], ["Ge", 0.2599, 0.7337, 0.4104], ["Ge", 0.4593, 0.9502, 0.4224], ["Ge", 0.7524, 0.2456, 0.414], ["Ge", 0.5049, 0.4878, 0.3947], ["Ge", 0.7687, 0.7583, 0.4049], ["Ge", 0.1336, 0.3861, 0.3721], ["Ge", 0.3822, 0.1168, 0.3759], ["Ge", 0.1378, 0.8621, 0.3678], ["Ge", 0.3778, 0.6262, 0.3633], ["Ge", 0.6396, 0.3559, 0.3652], ["Ge", 0.8903, 0.1216, 0.3764], ["Ge", 0.613, 0.8745, 0.3735], ["Ge", 0.883, 0.6199, 0.3678], ["Ge", 0.0034, 0.253, 0.3313], ["Ge", 0.25, 0.0066, 0.3296], ["Ge", 0.0013, 0.7509, 0.327], ["Ge", 0.2487, 0.5006, 0.3261], ["Ge", 0.4952, 0.241, 0.3284], ["Ge", 0.7502, 0.0033, 0.3324], ["Ge", 0.5034, 0.7555, 0.3267], ["Ge", 0.753, 0.4988, 0.3275], ["Ge", 0.125, 0.125, 0.2871], ["Ge", 0.375, 0.375, 0.2871], ["Ge", 0.125, 0.625, 0.2871], ["Ge", 0.375, 0.875, 0.2871], ["Ge", 0.625, 0.125, 0.2871], ["Ge", 0.875, 0.375, 0.2871], ["Ge", 0.625, 0.625, 0.2871], ["Ge", 0.875, 0.875, 0.2871], ["Ge", 0.0, 0.0, 0.2461], ["Ge", 0.25, 0.25, 0.2461], ["Ge", 0.0, 0.5, 0.2461], ["Ge", 0.25, 0.75, 0.2461], ["Ge", 0.5, 0.0, 0.2461], ["Ge", 0.75, 0.25, 0.2461], ["Ge", 0.5, 0.5, 0.2461], ["Ge", 0.75, 0.75, 0.2461], ["Ge", 0.125, 0.375, 0.2051], ["Ge", 0.375, 0.125, 0.2051], ["Ge", 0.125, 0.875, 0.2051], ["Ge", 0.375, 0.625, 0.2051], ["Ge", 0.625, 0.375, 0.2051], ["Ge", 0.875, 0.125, 0.2051], ["Ge", 0.625, 0.875, 0.2051], ["Ge", 0.875, 0.625, 0.2051], ["Ge", 0.0, 0.25, 0.1641], ["Ge", 0.25, 0.0, 0.1641], ["Ge", 0.0, 0.75, 0.1641], ["Ge", 0.25, 0.5, 0.1641], ["Ge", 0.5, 0.25, 0.1641], ["Ge", 0.75, 0.0, 0.1641], ["Ge", 0.5, 0.75, 0.1641], ["Ge", 0.75, 0.5, 0.1641], ["Ge", 0.125, 0.125, 0.1231], ["Ge", 0.375, 0.375, 0.1231], ["Ge", 0.125, 0.625, 0.1231], ["Ge", 0.375, 0.875, 0.1231], ["Ge", 0.625, 0.125, 0.1231], ["Ge", 0.875, 0.375, 0.1231], ["Ge", 0.625, 0.625, 0.1231], ["Ge", 0.875, 0.875, 0.1231], ["Ge", 0.0026, 0.9976, 0.082], ["Ge", 0.2472, 0.2528, 0.0789], ["Ge", 0.9954, 0.5038, 0.082], ["Ge", 0.2556, 0.7443, 0.081], ["Ge", 0.4996, 0.0055, 0.0813], ["Ge", 0.7599, 0.2336, 0.0829], ["Ge", 0.4995, 0.4982, 0.0834], ["Ge", 0.7506, 0.7507, 0.0799], ["Ge", 0.1049, 0.3724, 0.0396], ["Ge", 0.3834, 0.1324, 0.0366], ["Ge", 0.1308, 0.8772, 0.0423], ["Ge", 0.3779, 0.6122, 0.0384], ["Ge", 0.6305, 0.3658, 0.0499], ["Ge", 0.8796, 0.1092, 0.0371], ["Ge", 0.6222, 0.8791, 0.0403], ["Ge", 0.8784, 0.6284, 0.0371], ["Ge", 0.9804, 0.248, 0.9937], ["Ge", 0.2788, 0.9761, 0.0025], ["Ge", 0.0287, 0.7429, 0.999], ["Ge", 0.2153, 0.5168, 0.0027], ["Ge", 0.5154, 0.2761, 0.9986], ["Ge", 0.7516, 0.9799, 0.9933], ["Ge", 0.4862, 0.7622, 0.0022], ["Ge", 0.7603, 0.4685, 0.0079], ["O", 0.9572, 0.7887, 0.715], ["Si", 0.1831, 0.1283, 0.9392], ["O", 0.3058, 0.2282, 0.5311], ["Si", 0.8441, 0.8508, 0.7362], ["O", 0.461, 0.0559, 0.461], ["O", 0.8508, 0.8873, 0.4139], ["O", 0.9839, 0.9786, 0.6538], ["O", 0.7152, 0.0821, 0.9559], ["O", 0.8589, 0.5933, 0.5816], ["O", 0.7164, 0.7803, 0.7333], ["O", 0.6076, 0.594, 0.9002], ["Nb", 0.3209, 0.3863, 0.9202], ["Si", 0.4247, 0.3021, 0.5294], ["O", 0.955, 0.4241, 0.6112], ["O", 0.1931, 0.2136, 0.6106], ["O", 0.0576, 0.2973, 0.7315], ["O", 0.2467, 0.1753, 0.7498], ["O", 0.8591, 0.2652, 0.5714], ["O", 0.0007, 0.6031, 0.8688], ["O", 0.3286, 0.8668, 0.4295], ["Nb", 0.5342, 0.0773, 0.6309], ["Si", 0.1798, 0.2387, 0.715], ["Si", 0.0064, 0.1029, 0.6743], ["Si", 0.2686, 0.1518, 0.7949], ["O", 0.6469, 0.5176, 0.9765], ["O", 0.5461, 0.8403, 0.4604], ["O", 0.8863, 0.8879, 0.7788], ["O", 0.8507, 0.8465, 0.8914], ["Si", 0.432, 0.9523, 0.7864], ["Nb", 0.8725, 0.5123, 0.8987], ["O", 0.5301, 0.3581, 0.7258], ["O", 0.8043, 0.3559, 0.4457], ["Nb", 0.7322, 0.971, 0.5491], ["O", 0.1193, 0.6653, 0.4229], ["O", 0.8548, 0.9173, 0.586], ["O", 0.3843, 0.4295, 0.5117], ["Si", 0.4974, 0.6709, 0.9177], ["Si", 0.3543, 0.8109, 0.8547], ["O", 0.2887, 0.7017, 0.8333], ["O", 0.9206, 0.1933, 0.9465], ["O", 0.8491, 0.4601, 0.8408], ["O", 0.9807, 0.5027, 0.4578], ["O", 0.6181, 0.2787, 0.9574], ["O", 0.1369, 0.6408, 0.9861], ["O", 0.2549, 0.9051, 0.8683], ["O", 0.0509, 0.5727, 0.6814], ["O", 0.3653, 0.8532, 0.9921], ["Si", 0.224, 0.4063, 0.8286], ["O", 0.64, 0.051, 0.5107], ["Nb", 0.4273, 0.54, 0.4734], ["O", 0.8442, 0.6471, 0.9314], ["O", 0.7398, 0.9819, 0.8294], ["Si", 0.3106, 0.6241, 0.7949], ["O", 0.1796, 0.9536, 0.617], ["O", 0.4752, 0.3579, 0.8983], ["O", 0.1083, 0.081, 0.9018], ["O", 0.3949, 0.087, 0.7973], ["Nb", 0.0098, 0.8987, 0.6051], ["O", 0.5558, 0.9539, 0.7634], ["O", 0.9727, 0.4225, 0.9202], ["Nb", 0.0213, 0.9777, 0.5137], ["Si", 0.56, 0.3524, 0.6085], ["O", 0.3181, 0.6416, 0.4579], ["O", 0.8656, 0.023, 0.5171], ["O", 0.0272, 0.9294, 0.4622], ["O", 0.754, 0.7041, 0.4543], ["O", 0.4897, 0.804, 0.7038], ["O", 0.0199, 0.0828, 0.5734], ["O", 0.3977, 0.4087, 0.4262], ["O", 0.7724, 0.1901, 0.8779], ["O", 0.3353, 0.8896, 0.7581], ["O", 0.9161, 0.1972, 0.7885], ["Nb", 0.0103, 0.2349, 0.5913], ["O", 0.1187, 0.1815, 0.9769], ["Nb", 0.6248, 0.9159, 0.7151], ["O", 0.9982, 0.2852, 0.4828], ["O", 0.0927, 0.4437, 0.8157], ["O", 0.9981, 0.8062, 0.9528], ["O", 0.4071, 0.0533, 0.5951], ["O", 0.8126, 0.2913, 0.7291], ["Nb", 0.1131, 0.9875, 0.8564], ["O", 0.5947, 0.9564, 0.6609], ["O", 0.3844, 0.5671, 0.7025], ["O", 0.2104, 0.7576, 0.7006], ["Nb", 0.3558, 0.7479, 0.7276], ["O", 0.7814, 0.8501, 0.9665], ["O", 0.2741, 0.2277, 0.9228], ["O", 0.0405, 0.8445, 0.8422], ["O", 0.0933, 0.3207, 0.5511], ["O", 0.9473, 0.045, 0.8449], ["O", 0.5571, 0.561, 0.4378], ["O", 0.6884, 0.8193, 0.5321], ["O", 0.2591, 0.2712, 0.8192], ["Nb", 0.1553, 0.25, 0.505], ["O", 0.7351, 0.3994, 0.9113], ["O", 0.212, 0.6519, 0.7618], ["O", 0.477, 0.3215, 0.5723], ["Nb", 0.0722, 0.6709, 0.7231], ["Si", 0.9355, 0.2261, 0.7435], ["Nb", 0.8085, 0.127, 0.829], ["Si", 0.9076, 0.3927, 0.4756], ["O", 0.2699, 0.336, 0.6966], ["O", 0.6422, 0.0309, 0.5885], ["O", 0.673, 0.4245, 0.5927], ["O", 0.2539, 0.0139, 0.9539], ["O", 0.6202, 0.1171, 0.7156], ["O", 0.4264, 0.6689, 0.7718], ["O", 0.5268, 0.626, 0.5083], ["O", 0.9884, 0.6035, 0.7649], ["O", 0.1411, 0.0892, 0.5042], ["Nb", 0.6306, 0.7402, 0.4875], ["O", 0.2424, 0.429, 0.8742], ["O", 0.6564, 0.161, 0.443], ["O", 0.2192, 0.4472, 0.9571], ["O", 0.7882, 0.963, 0.7127], ["O", 0.9511, 0.1092, 0.717], ["O", 0.4313, 0.7608, 0.8896], ["Nb", 0.5763, 0.4489, 0.9311], ["O", 0.6798, 0.2011, 0.7918], ["O", 0.3178, 0.486, 0.8046], ["O", 0.4436, 0.8782, 0.8258], ["O", 0.8363, 0.3482, 0.9836], ["O", 0.8475, 0.7022, 0.8235], ["O", 0.541, 0.7433, 0.9552], ["Nb", 0.9621, 0.5555, 0.8202], ["Nb", 0.6558, 0.2462, 0.7417], ["Si", 0.8665, 0.7895, 0.934], ["O", 0.4815, 0.4218, 0.6414], ["O", 0.8145, 0.595, 0.6599], ["Nb", 0.4159, 0.419, 0.6917], ["O", 0.0066, 0.7456, 0.622], ["Nb", 0.8716, 0.856, 0.8349], ["O", 0.2275, 0.288, 0.4578], ["Nb", 0.8274, 0.4369, 0.5706], ["Si", 0.5708, 0.1288, 0.4788], ["O", 0.9678, 0.2061, 0.6451], ["O", 0.3971, 0.111, 0.6638], ["Nb", 0.2703, 0.0852, 0.6265], ["O", 0.4355, 0.3817, 0.9719], ["Nb", 0.9413, 0.5859, 0.6342], ["O", 0.4191, 0.5564, 0.9306], ["O", 0.1505, 0.1333, 0.6826], ["O", 0.523, 0.2469, 0.5007], ["Nb", 0.7694, 0.227, 0.9334], ["O", 0.8451, 0.4383, 0.516], ["O", 0.1698, 0.0626, 0.8121], ["O", 0.5991, 0.2324, 0.6309], ["O", 0.0621, 0.8649, 0.5492]]}, "definitions": "The barrier for holes is the channel's valence edge less the insulator's, and that for electrons is the insulator's conduction edge less the channel's. By our own rule, the glass's valence edge passes over one filled level for every 20 anions, which in oxides usually puts it 0.2 to 0.7 eV under the highest, and with nitrogen can put it further. Its conduction edge passes over up to as many empty levels that are spread over fewer than ten atoms.", "run_times": ["r²SCAN and HSE06 on the channel's crystal in our DFT code (8 atoms): 44 s on 16 vCPUs (Intel Xeon).", "melt, quench and vibrations of the glass with PET-MAD, 6 runs (99 atoms): 994 to 1,351 s each on 4 vCPUs (Intel Xeon).", "r²SCAN relaxation of the glass in our DFT code, 6 runs (99 atoms): 236 to 1,451 s each on 16 vCPUs (AMD EPYC, Intel Xeon).", "levels of the glass in our DFT code, once with HSE06 and twice with dielectric-dependent PBE0, 6 runs (99 atoms): 234 to 504 s each on 16 vCPUs (AMD EPYC, Intel Xeon).", "melt and quench of the insulator on the channel with PET-MAD, 10 runs (236 atoms): 551 to 1,412 s each on 16 vCPUs (AMD EPYC, Intel Xeon).", "r²SCAN relaxation of the stack in our DFT code, 10 runs (236 atoms): 270 to 757 s each on 16 vCPUs (AMD EPYC, Intel Xeon)."]}